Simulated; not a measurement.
{"series": "IrCl(CO)3*, on the clean faces of conductors", "what_changes": "the face", "about": "These values are gathered from the members' own records, and the series may have further members that aren't given here. A pair of members is compared in the methods that have both. The methods disagree on it if two put it in opposite orders, each by more than any stated margin, and it's otherwise too close to tell if one is within that margin. Signs are counted likewise. A percentage is null where the mean size is within the margin. Agreement between methods doesn't show that they're right.", "quantities": [{"quantity": "the energy of IrCl(CO)3(g) → IrCl(CO)3*, in eV", "methods_and_checks": ["Plane-wave PAW DFT. rev-vdW-DF2 made the structures and vibrations, from starts that learned potentials proposed, and r²SCAN+rVV10, optB88-vdW and RPBE are single points on those structures. optB88-vdW is close kin to rev-vdW-DF2, so their agreement shows little, and RPBE has no dispersion, so it binds large fragments too weakly. A star marks what is adsorbed. Each fragment is alone in its cell on a clean face, where a film that grows is crowded and rough. Energies are electronic, with no zero-point energy unless they say so. Against 9 binding energies of H, O and small molecules on Ru, Rh and Ir, derived from measurements, the mean absolute error was 0.33 eV (29% of the mean size) in rev-vdW-DF2, 0.49 (43%) in r²SCAN+rVV10, 0.33 (29%) in optB88-vdW and 0.29 (25%) in RPBE. In rev-vdW-DF2, all of them were too strong. RPBE's error is mostly that of NH₃ and two alkanes, which it binds too weakly or not at all. In rev-vdW-DF2, 7 differences between them of over 0.2 eV (0.61 on average) were 25% off, and 100% had the right sign. So rev-vdW-DF2 missed our pass mark (0.2 eV and 25%, with differences under 50% off and 85% right in sign). Trends between faces are barely tested. No measured case had a halogen, a precursor or a large ligand, or was on Mo or a compound. In all 26 whole reactions that were checked against tabulated enthalpies (of metal halides, carbonyls and RuO₄), all four methods put the way from the gaseous precursor to the film too far uphill, by a mean 1.6 to 1.9 eV a molecule (47% to 57% of the mean size). Their spread doesn't show this error, and how it's shared among the steps is unknown."], "members": [{"member": "Ir(111)", "rev-vdW-DF2": -3.33, "r²SCAN+rVV10": -3.95, "optB88-vdW": -3.24, "RPBE": -1.56}, {"member": "IrAl(110)", "note": "In DFT 4 of its 5 starts didn't stay whole, and the lowest of those became Ir(CO)3* + Cl*, so this minimum may be a high and short-lived one, whose energy is no guide to how strongly the face binds it.", "rev-vdW-DF2": -3.05, "r²SCAN+rVV10": -3.49, "optB88-vdW": -2.91, "RPBE": -1.36}, {"member": "IrSi(011)", "note": "In DFT 3 of its 5 starts didn't stay whole, and the lowest of those became IrCl(CO)2* + CO*, so this minimum may be a high and short-lived one, whose energy is no guide to how strongly the face binds it.", "rev-vdW-DF2": -2.97, "r²SCAN+rVV10": -3.44, "optB88-vdW": -2.88, "RPBE": -1.57}], "agreement": {"margin": 0.05, "all methods but RPBE": {"on_each_member's_sign": {"agree": 3, "disagree": 0}, "on_each_pair's_order": {"agree": 2, "disagree": 0, "too_close_to_tell": 1}}, "all methods": {"on_each_member's_sign": {"agree": 3, "disagree": 0}, "on_each_pair's_order": {"agree": 1, "disagree": 1, "too_close_to_tell": 1}}, "r²SCAN+rVV10 against rev-vdW-DF2": {"on_each_member's_sign": {"agree": 3, "disagree": 0}, "on_each_pair's_order": {"agree": 2, "disagree": 0, "too_close_to_tell": 1}, "mean_difference": -0.51, "mean_absolute_difference_as_percent_of_the_mean_size": 16.4, "mean_absolute_difference_in_changes_between_members_as_percent_of_their_mean_size": 50.0}, "optB88-vdW against rev-vdW-DF2": {"on_each_member's_sign": {"agree": 3, "disagree": 0}, "on_each_pair's_order": {"agree": 2, "disagree": 0, "too_close_to_tell": 1}, "mean_difference": 0.107, "mean_absolute_difference_as_percent_of_the_mean_size": 3.4, "mean_absolute_difference_in_changes_between_members_as_percent_of_their_mean_size": 13.9}, "RPBE against rev-vdW-DF2": {"on_each_member's_sign": {"agree": 3, "disagree": 0}, "on_each_pair's_order": {"agree": 1, "disagree": 1, "too_close_to_tell": 1}, "mean_difference": 1.62, "mean_absolute_difference_as_percent_of_the_mean_size": 52.0, "mean_absolute_difference_in_changes_between_members_as_percent_of_their_mean_size": 102.8}}}]}